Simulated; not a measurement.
{"property": "how strain changes a hop's barrier", "host": "zinc-blende AlAs", "formula": "AlAs", "defect": "an interstitial Zn", "symbol": "Zn_i", "method": "Plane-wave PAW DFT, in a supercell of 256 sites with one k-point away from Γ, Gaussian smearing of 0.01 eV and no symmetry, at 0 K and without vibrations, dispersion or spin–orbit coupling. The starts are the lowest form and the highest saddle of the lowest path for long-range travel that a search with elastic bands had found in r²SCAN, without strain and with an older build. r²SCAN relaxed the atoms to 0.005 eV/Å without strain, and to 0.01 at each strain of the series. The saddle, to twice those forces, came from a minimum-mode search that tested its curvature and order once but not its ends, and was mostly followed by relaxations across that mode and our own Newton steps along it. HSE06 and PBEsol each moved the atoms again, without strain. Each method has its own lattice and elastic constants, and its cutoff's middle is 450 eV in r²SCAN, 390 eV in HSE06 and 390 eV in PBEsol. Each relaxed cell was searched for lower electronic states. A strained one starts from the unstrained structure and magnetic order, so another form may come lower under strain. Dipoles come from the stress less the perfect supercell's, averaged over the defect's own symmetry. Charged formation energies have Kumagai and Oba's correction, with r²SCAN's static permittivity and its slope in the strain. Their dipoles take the band edge's own slope, in place of the program's estimated offset. A barrier is a plain difference of energies.", "known_error": "This kind missed its check against measurements. The main methods missed five measured migration volumes, all small, by 93% of their mean size on average. Only one was in a host with a gap, germanium, where r²SCAN has the right sign but over twice the size. No saddle's anisotropy was checked. A migration volume can depend on the supercell's size, mostly in oxides and Ge. In r²SCAN a larger supercell changed 13 of 77 migration volumes by over 10% and 0.5 Å³, with a median of 19% among those. Ten of them were among the 32 in oxides, and two among the five in Ge.", "definitions": "Strain and stress are positive in tension. The conventional cell's a lies along x and its b in the plane of x and y, and tensors are listed as xx, yy, zz, yz, xz and xy. The elastic dipole is minus the formation energy's slope in the strain, with the atoms' chemical potentials fixed. The relaxation volume is that energy's slope in the pressure, where 1 Å³ is 6.24 meV/GPa. It's the crystal's change of volume at a fixed number of sites. An atom's listed neighbours are only its nearest, and may leave out bonds that are over about a tenth longer. A charged defect's values depend on where its electrons go, and have the Fermi level tied to the valence band's top unless they name the conduction band. Where a strain splits either edge, dipoles and slopes take its mean. The barrier is the saddle's energy over the lowest form's, which needn't lie beside it, and leaves out the defect's formation. The migration dipole is the saddle's less the mean over the lowest form's orientations, and a positive migration volume means that pressure raises the barrier. Under biaxial strain the crystal is a film on the named plane with a free face, and under uniaxial stress a bar along the named direction with free sides, both by linear elasticity. Slopes are for the printed orientation under each equivalent plane or direction. The series takes at each sign the one that lowers the energy most, as if the defect could turn, and does so for the form and the saddle separately, so it gives the easiest copy of this hop, which needn't be enough for long-range travel. The barrier's slopes hold only while a strain splits the lowest form's orientations by less than kT.", "notes": ["This charge needn't be the stable one at a given Fermi level."], "host_crystal": {"space_group": "F-43m", "a_b_c_Å": {"r²SCAN": [5.679, 5.679, 5.679], "HSE06": [5.683, 5.683, 5.683], "PBEsol": [5.674, 5.674, 5.674]}, "volume_per_atom_Å3": {"r²SCAN": 22.89, "HSE06": 22.94, "PBEsol": 22.84}, "bulk_modulus_GPa": {"r²SCAN": 76, "HSE06": 76, "PBEsol": 72}, "elastic_constants_in_r²SCAN_GPa": {"C11": 116, "C12": 55, "C44": 58}, "band_gap_eV": {"r²SCAN": 1.81, "HSE06": 2.09, "PBEsol": 1.34}, "gap_under_pressure_meV_per_GPa": {"r²SCAN": -19.6, "HSE06": -21.4, "PBEsol": -23.3}}, "lowest_form": {"charge": 2, "net_spin_μB": 0, "structure_in_r²SCAN": {"point_group_within_0.04_Å": "-43m", "in_words": "One Zn lies between the sites, with 4 As at 2.49 Å and 6 Al at 2.95 Å.", "nearest_atoms_Å": ["Zn 0.00 0.00 0.00", "As 1.44 -1.44 -1.44", "As 1.44 1.44 1.44", "As -1.44 1.44 -1.44", "As -1.44 -1.44 1.44", "Al 0.00 0.00 2.95", "Al -2.95 0.00 0.00", "Al 2.95 0.00 0.00", "Al 0.00 -2.95 0.00", "Al 0.00 2.95 0.00", "Al 0.00 0.00 -2.95"]}, "Bader_charges_and_volumes_in_r²SCAN": "Zn +0.60 e and 13.3 Å³; the perfect host's Al +2.11 e and 7.2 Å³; the perfect host's As -2.11 e and 38.6 Å³", "elastic_dipole_eV": {"r²SCAN": [6.0, 6.0, 6.0, 0.0, 0.0, 0.0], "HSE06": [6.1, 6.1, 6.1, 0.0, 0.0, 0.0], "PBEsol": [5.7, 5.7, 5.7, 0.0, 0.0, 0.0]}, "relaxation_volume_Å3": {"r²SCAN": 12.6, "HSE06": 12.9, "PBEsol": 12.7}, "relaxation_volume_with_the_Fermi_level_at_the_conduction_band_Å3": {"r²SCAN": 6.3, "HSE06": 6.1, "PBEsol": 5.2}}, "saddle": {"charge": 2, "net_spin_μB": 0, "structure_in_r²SCAN": {"point_group_within_0.04_Å": "3m", "in_words": "One Zn lies between the sites, with 3 As at 2.52 Å and 3 Al at 2.56 Å.", "nearest_atoms_Å": ["Zn 0.00 0.00 0.00", "As -2.45 -0.41 0.41", "As 0.41 2.45 0.41", "As 0.41 -0.41 -2.45", "Al -1.11 1.11 2.03", "Al -1.11 -2.03 -1.11", "Al 2.03 1.11 -1.11"]}, "Bader_charges_and_volumes_in_r²SCAN": "Zn +0.40 e and 14.3 Å³", "elastic_dipole_eV": {"r²SCAN": [5.9, 5.9, 5.9, 0.4, -0.4, 0.4], "HSE06": [6.4, 6.4, 6.4, 0.5, -0.5, 0.5], "PBEsol": [6.1, 6.1, 6.1, 0.4, -0.4, 0.4]}, "relaxation_volume_Å3": {"r²SCAN": 12.5, "HSE06": 13.6, "PBEsol": 13.5}, "relaxation_volume_with_the_Fermi_level_at_the_conduction_band_Å3": {"r²SCAN": 6.2, "HSE06": 6.7, "PBEsol": 6.0}}, "hop": {"largest_moves_between_its_ends": "Zn by (1.4, -1.4, 1.4) Å", "barrier_eV": {"r²SCAN": 0.59, "HSE06": 0.61, "PBEsol": 0.54}, "migration_dipole_eV": {"r²SCAN": [0.0, 0.0, 0.0, 0.4, -0.4, 0.4], "HSE06": [0.3, 0.3, 0.3, 0.5, -0.5, 0.5], "PBEsol": [0.4, 0.4, 0.4, 0.4, -0.4, 0.4]}, "migration_volume_Å3": {"r²SCAN": -0.1, "HSE06": 0.6, "PBEsol": 0.8}, "slopes_of_the_barrier": {"meV_per_%_of_biaxial_strain": {"(0 0 1), (0 1 0), (1 0 0)": {"r²SCAN": 0, "HSE06": -3, "PBEsol": -4}}, "meV_per_%_of_strain_under_uniaxial_stress": {"[1 1 0], [1 0 -1], [0 1 1]": {"r²SCAN": -4, "HSE06": -7, "PBEsol": -6}, "[1 -1 0], [0 1 -1], [1 0 1]": {"r²SCAN": 5, "HSE06": 4, "PBEsol": 2}}}, "classical_rates_with_an_assumed_prefactor_of_1e13_per_s": {"at_400_°C": {"log10_of_hops_per_s": {"r²SCAN": 8.6, "HSE06": 8.4, "PBEsol": 9.0}, "factor_at_1_GPa_of_pressure": {"r²SCAN": 1.0, "HSE06": 0.94, "PBEsol": 0.92}, "range_of_the_methods_in_decades": 0.5}}}, "agreement_of_the_methods": "Each of the defect's volumes and slopes has 3 methods. Of the 5 that aren't close to zero, they differ on the sign of 1 (the migration volume), and their range is a median 10% of the largest size.", "series_in_r²SCAN": {"hydrostatic_pressure": {"volume_change_%": [-1.5, 0.0, 1.5], "pressure_GPa": [1.17, 0.0, -1.1], "lowest_form": {"mean_distance_from_Zn_to_its_4_nearest_As_Å": [2.482, 2.49, 2.499]}, "saddle": {"mean_distance_from_Zn_to_its_3_nearest_As_Å": [2.482, 2.516, 2.552]}, "barrier_eV": [0.595, 0.593, 0.596]}, "biaxial_strain_on_(0 0 1)_unless_another_is_named": {"strain_%": [-2.0, -1.0, 0.0, 1.0, 2.0], "stress_GPa": [-2.55, -1.23, 0.0, 1.15, 2.24], "volume_change_per_unit_strain": 1.05, "lowest_form": {"mean_distance_from_Zn_to_its_4_nearest_As_Å": [2.478, 2.484, 2.49, 2.496, 2.502]}, "saddle": {"mean_distance_from_Zn_to_its_3_nearest_As_Å": [2.466, 2.49, 2.516, 2.538, 2.561]}, "barrier_eV": [0.588, 0.591, 0.593, 0.592, 0.583]}, "uniaxial_stress_along_[1 1 0]_unless_another_is_named": {"strain_%": [-1.0, 0.0, 1.0], "stress_GPa": [-1.2, 0.0, 1.15], "volume_change_per_unit_strain": 0.52, "lowest_form": {"mean_distance_from_Zn_to_its_4_nearest_As_Å": [2.487, 2.49, 2.493]}, "saddle": {"direction": ["[1 -1 0]", null, "[1 1 0]"], "mean_distance_from_Zn_to_its_3_nearest_As_Å": [2.503, 2.516, 2.52]}, "barrier_eV": [0.588, 0.593, 0.589]}}, "run_times": ["r²SCAN relaxation and search for lower states of the perfect supercell, in the DFT code (256 atoms): 180 s on 32 vCPUs (AMD EPYC).", "r²SCAN relaxation and search for lower states, in the DFT code (257 atoms): 341 s on 32 vCPUs (AMD EPYC 9755).", "r²SCAN relaxations and searches for lower states under strain of the perfect supercell, in the DFT code, 4 runs (256 atoms): 453 to 918 s each on 32 vCPUs (AMD EPYC).", "r²SCAN relaxations and searches for lower states under strain, in the DFT code (257 atoms): 2,438 s on 32 vCPUs (AMD EPYC 9755).", "r²SCAN saddle search and search for lower states, in the DFT code (257 atoms): 1,376 s on 32 vCPUs (AMD EPYC 9755).", "r²SCAN saddle searches and searches for lower states under strain, in the DFT code (257 atoms): 2,745 s on 32 vCPUs (AMD EPYC 9755).", "HSE06 relaxation and search for lower states of the perfect supercell, in the DFT code (256 atoms): 62 s on one H200.", "HSE06 relaxation and search for lower states, in the DFT code (257 atoms): 68 s on one H100.", "HSE06 saddle search and search for lower states, in the DFT code (257 atoms): 89 s on one H100.", "PBEsol relaxation and search for lower states of the perfect supercell, in the DFT code (256 atoms): 256 s on 16 vCPUs (AMD EPYC).", "PBEsol relaxation and search for lower states, in the DFT code (257 atoms): 301 s on 16 vCPUs (Intel Xeon 6975P-C).", "PBEsol saddle search and search for lower states, in the DFT code (257 atoms): 535 s on 16 vCPUs (Intel Xeon 6975P-C)."]}